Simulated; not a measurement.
{"formula": "NbO2", "space_group": "I4_1/a", "property": "point defect", "of": {"defect": "C on O's site", "site": ["O", "16f", 0.0127, 0.3743, 0.9899]}, "method": {"name": "DD-RSH-CAM supercell at one k-point, with the atoms relaxed from where r²SCAN left them after a search in PBEsol, and corrected for its size, with r²SCAN's changes of energy in a larger supercell of 192 atoms", "program": "VASP 6.6.1, with our DFT code for the band gap and the permittivities, and pydefect 0.10.1 for the correction", "known_error": "Four deep acceptors' levels were 0.4 to 1.2 eV deeper than measured; those tests had no larger supercell and no relaxation in the hybrid."}, "notes": ["Only the nearest neighbours are listed, so longer bonds may be left out. An element's sites are numbered in the order in which the structure lists them."], "caution": "Some of these results are doubtful; see the notes after them.", "values": {"host_band_gap_eV": 1.52, "stable_charges": [0, -1, -2], "further_charges_may_be_stable": true, "transition_levels": [{"charges": "0/-1", "above_valence_band_eV": 0.92, "below_conduction_band_eV": 0.6}, {"charges": "-1/-2", "above_valence_band_eV": 1.03, "below_conduction_band_eV": 0.49}], "capture_of_a_carrier": {"charge_before": -1, "captures": "hole", "zero_phonon_line_eV": 0.92, "relaxation_energy_eV": 0.56, "mean_phonon_energy_meV": 62, "huang_rhys_factor": 9.0, "classical_barrier_to_nonradiative_capture_eV": 0.06, "emission_peak_if_radiative_eV": null, "emission_width_at_300_K_eV": null}}, "structure": {"origin_choice": 2, "cell": {"a": 13.728, "c": 5.99}, "sites": [["Nb", "16f", 0.114, 0.1245, 0.4736], ["Nb", "16f", 0.1251, 0.3845, 0.2205], ["O", "16f", 0.0127, 0.3743, 0.9899], ["O", "16f", 0.0258, 0.3757, 0.5031], ["O", "16f", 0.125, 0.0129, 0.2573], ["O", "16f", 0.125, 0.0239, 0.7486]], "relaxed_in": "r²SCAN", "starting_structure": "a measured one from the Crystallography Open Database"}, "ground_state": {"method": "r²SCAN", "program": "our DFT code", "energy_above_hull_meV_per_atom": 0, "magnetic_order": "none"}, "notes_on_the_results": {"notes": ["The perfect crystal gains by a distortion that a defect or a carrier set off in another calculation, so it is probably unstable at 0 K, and these numbers are for the undistorted form.", "Charges from 0 to −2 were calculated, in a supercell of 96 atoms whose images lie 10.2 Å apart. There, at one mean-value k-point, away from Γ, VASP relaxed 56 defect structures with PBEsol, and then, with r²SCAN, the best at each charge that the defect held. A relaxation stops, often at its first step in the second functional, once it is predicted to gain under 4 meV more in the first or 8 meV in the second, and that gain is counted. One that runs out of steps may have up to 50 meV left. The size correction (after Kumagai and Oba) uses a static permittivity of 22 to 35 by axis. Each of three sites of O had its own search through the charges. The numbers here are for the site O1, on which the defect costs least in r²SCAN, to within 0.05 eV, at a charge of 0. Of the four sites that O has, only three were calculated.", "VASP then relaxed the perfect cell and three of the defect's structures in DD-RSH-CAM, on the same lattice. The perfect cell's atoms moved by up to 0.02 Å, which gained 0.12 eV, and the defect's structures were given the same moves beforehand. The valence-band top is the perfect cell's highest level, moved by r²SCAN's step from its k-point to the true top. The gap of 1.52 eV is DD-RSH-CAM's by our DFT code on r²SCAN's structure, less the 0.03 eV by which relaxing narrowed it at the cell's k-point. DD-RSH-CAM's share of exact exchange falls from 100% at short range to 10% at long range, which is the inverse of the crystal's electronic permittivity, and is half way between at 0.3 Å. Where a band edge is made of d levels whose shell isn't full, DD-RSH-CAM's gap can be far too wide: by 1 to 3 eV in the monoxides from MnO to NiO (Liu et al., 2020, J. Phys.: Condens. Matter 32, 015502). In our tests it is 0.7 eV too wide in TiO₂, whose shell is empty, and in LiCoO₂, whose cobalt has no moment, it is 6.5 eV where HSE06 gives 4.2.", "With r²SCAN, VASP also relaxed the states that are stable or nearly so in a larger supercell, of 192 atoms whose images lie 13.2 Å apart, and corrected them likewise. That changed their energies by −0.01 eV at 0, −0.07 eV at −1 and −0.06 eV at −2. DD-RSH-CAM wasn't run in that cell, and its energies at those charges are given the same changes.", "As the Fermi level rises through the gap, the defect's charge goes from 0 to −1, then −2. (0/−1) lies 0.92 eV above the valence-band top and 0.60 eV below the conduction-band bottom. (−1/−2) lies 1.03 eV above the valence-band top and 0.49 eV below the conduction-band bottom. No positive state was found to be stable in the gap.", "Counting from the valence-band top, the study from r²SCAN's energies, in HSE06's gap of 1.5 eV, has (0/−1) at 0.97 eV; (−1/−2) at 1.06 eV. That puts (0/−1) 0.53 eV and (−1/−2) 0.45 eV below HSE06's conduction-band bottom.", "At a charge of −2, it has 3 Nb at 1.92 to 2.08 Å, where O had 3 Nb at 2.01 to 2.06 Å. At a charge of −1, with one unpaired electron and 73% of the atoms' spin on three Nb, it has 3 Nb at 1.96 to 2.06 Å, where O had 3 Nb at 2.01 to 2.06 Å. At a charge of 0, it has 3 Nb at 1.94 to 2.16 Å, where O had 3 Nb at 2.01 to 2.06 Å.", "The defect's own relaxation in DD-RSH-CAM gained 0.08 eV at 0, 0.22 eV at −1 and 0.22 eV at −2.", "At a charge of −1 the defect can capture a hole from the valence-band top, which frees 0.92 eV. The atoms then move, by 2.3 amu^½ Å in mass-weighted distance, and give 0.56 eV to phonons, so the emission peaks at 0.36 eV. Of that relaxation, 0.12 eV is the correction for the cell's size, mostly for the ions' polarisation beyond it. The motion and its forces are only those within the cell. By the forces that set off that motion, the phonons' mean energy is 62 meV, and so the Huang–Rhys factor is 9.0. That makes the band 0.44 eV wide at half its height in the cold, and 0.48 eV at 300 K. The two states' parabolas cross 0.06 eV up, which is the classical barrier to capture without light. Any error in DD-RSH-CAM's gap passes into these energies. Stiff modes rule the phonons' mean energy, so the Huang–Rhys factor is a lower bound. By these energies so much of what the capture frees goes to phonons that it would hardly give light, so its peak and width are only for information. This hybrid's light wasn't checked against measurement.", "No run was made at a positive charge, since the search stops where PBEsol shows no level of the defect's own for more holes, so such a state isn't ruled out. Not every starting structure settled in the search for a distortion that traps a hole at a charge of −2, so a lower state at a charge of −1 may have been missed.", "The levels on the other sites are only for information, and are from r²SCAN's energies in the first supercell, counted from HSE06's valence-band top. On O3 it costs 0.09 eV more in mid-gap, and has (0/−2) at 1.06 eV. On O4 it costs 0.12 eV more in mid-gap, and has (0/−2) unsettled at 1.22 eV. So a lower state on another site may have been missed.", "The charge −1 is stable by only 0.05 eV, which is within this method's error, so it may not be stable at all.", "Another form of this crystal is 3 meV per atom lower, so this one may be unstable to a distortion that this supercell can't hold.", "The remaining notes are on the crystal's structure and ground state.", "At its size, the gap in r²SCAN is typically 20 to 40% too narrow, by our tests, and can be under half the real one."]}, "run_times": {"this_property": ["Our DFT code, r²SCAN DFPT permittivity and Born charges with their ground state (48 atoms, 81 k-points, 81-point k-mesh for the density and further k-points of its own for the field's response): 66 s on 16 vCPUs (AMD EPYC).", "Our DFT code, RPA@r²SCAN dielectric matrix at one q-point with its ground state (48 atoms, 3 k-points, 2,355 empty bands, 100 eV screening cutoff): 2.7 min on 16 vCPUs (AMD EPYC).", "Our DFT code, DD-RSH-CAM single point (48 atoms, 24 k-points): 2.4 min on 32 vCPUs (AMD EPYC).", "Our DFT code, DD-RSH-CAM's screened stand-in single point with band energies, 2 runs (48 atoms, 24 k-points): 3.1 min (bands at 1 k-point) and 3.5 min (bands at 2 k-points) on 32 vCPUs (AMD EPYC).", "Our DFT code, r²SCAN single point (48 atoms, 24 k-points): 17 s on 4 vCPUs (AMD EPYC).", "Our DFT code, HSE06 single point with band energies, 2 runs (48 atoms, 24 k-points): 2.1 min (bands at 1 k-point) and 3.0 min (bands at 2 k-points) on 32 vCPUs (AMD EPYC).", "Our DFT code, r²SCAN single point with band energies (48 atoms, 45 k-points, bands at 4 k-points): 8 s on 16 vCPUs (AMD EPYC).", "Our DFT code, r²SCAN DFPT Γ-point phonons, permittivity and Born charges with their ground state (48 atoms, 81 k-points, 81-point k-mesh for the density and further k-points of its own for the field's response): 5.2 min on 16 vCPUs (AMD EPYC 9R45).", "pydefect, finite-size charge corrections, 25 runs: 2 to 6 s each on 4 vCPUs, summing to 68 s.", "Its runs, timed or not, include those on the perfect crystal, and the semilocal search for the defect's structures."]}}